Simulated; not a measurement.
{"formula": "CsHgVCl6", "space_group": "C2", "property": "relaxed structure and formation energy", "method": {"name": "r²SCAN+U+rVV10 (U = 1 eV on V)", "program": "dft", "known_error": "On oxides and halides with a U in our tests, it missed measured formation enthalpies by 0.03 eV per atom and volumes by 2% on average. Its competing phases and elements may have used any of our builds. Put on one zero, their energies agreed within 0.13 meV per atom in nine of ten, but about one magnetic run in fifty ended in another state."}, "notes": ["A learned potential took the relaxation's first steps, and DFT finished it. No distortion of lower symmetry was looked for, except any that an order of spins or orbitals brings, so the crystal may be unstable against one.", "The values with spin–orbit coupling rest on a further run, with no atom moved and the spins started along c. All the others leave it out.", "The hull is built from a list of measured and predicted phases of these elements, in the same method. Most of those were relaxed by a learned potential and then loosely by DFT, which in a few left the potential's cell as it was.", "The energies of the metals with a U, and of O₂, F₂ and Cl₂, each have a shift that is fitted to measured formation enthalpies.", "A label such as Cl1 counts that element's sites, in the structure's order.", "The formation energy is relative to bcc Cs, solid Hg, V's fitted energy and Cl₂'s fitted energy.", "Our list of phases has no other structure of this formula, so none was compared.", "Its gap is called direct or indirect in the zone of the magnetic cell, which is twice as large as the crystal's primitive cell and folds its bands.", "In our tests on five chlorides and bromides, the gap in r²SCAN with a U was up to 1.5 eV too narrow.", "r²SCAN+U+rVV10 can choose the wrong magnetic order, or give one to a crystal that really has none.", "With a U, an order of the d orbitals can distort a crystal far more than it really does."], "caution": "Some of these results are doubtful; see the notes after them.", "values": {"formation_energy_eV_per_atom": -1.421, "energy_above_hull_meV_per_atom": 60, "band_gap_eV": 1.58, "gap_is_direct": true, "least_direct_gap_eV": 1.58, "density_g_per_cm3": 3.44, "volume_Å3_per_atom": 32.01, "magnetic_order": "antiferromagnetic", "kind_of_order_is_decided_in_this_method": true, "net_moment_μB_per_formula_unit": 0.0, "formation_energy_with_spin_orbit_eV_per_atom": -1.417, "band_gap_with_spin_orbit_eV": 1.57, "dimensions_of_bonding": 3, "is_polar": true, "nearest_neighbours_Å": {"V–Cl": 2.37, "Hg–Cl": 2.64, "Cs–Cl": 3.41}, "neighbours": {"Cs": "6 Cl (2 at 3.41, 2 at 3.42 and 2 at 3.43 Å) [CsCl₆ octahedron, angles 77 to 109°]", "Hg": "6 Cl (2 at 2.64, 2 at 2.65 and 2 at 2.73 Å) [HgCl₆ octahedron, angles 76 to 98°]", "V": "6 Cl (2 at 2.37 and 4 at 2.41 Å) [VCl₆ octahedron, angles 86 to 97°]", "Cl1": "1 V at 2.41 Å, 1 Hg at 2.65 Å (V–Cl–Hg 99°) and 1 Cs at 3.42 Å", "Cl2": "1 V at 2.37 Å, 1 Hg at 2.73 Å (V–Cl–Hg 97°) and 1 Cs at 3.43 Å", "Cl3": "1 V at 2.41 Å, 1 Hg at 2.64 Å (V–Cl–Hg 98°) and 1 Cs at 3.41 Å"}, "shortest_distances_of_other_pairs_Å": {"Hg–V": 3.83}, "lowest_mixture_of_other_formulas": [{"formula": "Cs3V2Cl9", "space_group": "P6_3/mmc", "share_of_atoms": 0.518, "formation_energy_eV_per_atom": -1.935, "structure_is_from": "the Materials Project"}, {"formula": "HgCl2", "space_group": "Pnma", "share_of_atoms": 0.333, "formation_energy_eV_per_atom": -0.77, "structure_is_from": "the Materials Project"}, {"formula": "VCl3", "space_group": "P-1", "share_of_atoms": 0.148, "formation_energy_eV_per_atom": -1.498, "structure_is_from": "the Materials Project"}], "energy_above_that_mixture_meV_per_atom": 60}, "structure": {"cell": {"a": 6.661, "b": 11.45, "c": 7.556, "beta": 90.74}, "sites": [["Cs", "2a", 0, 0, 0], ["Hg", "2b", 0, 0.3303, 0.5], ["V", "2b", 0, 0.6657, 0.5], ["Cl", "4c", 0.1182, 0.5116, 0.6926], ["Cl", "4c", 0.1586, 0.8024, 0.6906], ["Cl", "4c", 0.205, 0.1729, 0.6819]], "relaxed_in": "r²SCAN+U+rVV10 (U = 1 eV on V)", "before_relaxation": {"source": "a calculated one from the Alexandria database", "space_group": "P312", "cell": {"a": 6.796, "c": 7.619}, "sites": [["Cs", "1a", 0, 0, 0], ["Hg", "1d", "1/3", "2/3", 0.5], ["V", "1f", "2/3", "1/3", 0.5], ["Cl", "6l", 0.3923, 0.0382, 0.3166]]}}, "notes_on_the_results": {"notes": ["The crystal's relaxation began in space group P312 with 9 atoms in the primitive cell, and didn't keep that symmetry.", "Through its 6 Cl, Hg shares edges with 3 V. Through its 6 Cl, V shares edges with 3 Hg. That count leaves out Cs.", "Occupations of the d shells' natural orbitals, out of 1 for each spin, with U = 1 eV on V: V, majority 0.99 × 2, 0.30, 0.27, 0.14 and minority 0.23, 0.22, 0.09, 0.06 × 2.", "The electrons with a U may settle in several states, and this is the lowest that a search found in this cell. The orbitals with a U have less symmetry than the starting structure, and the atoms were free to follow."]}, "run_times": {"relaxation_and_ground_state": ["The learned potential PET-OMat, first guess at the structure, which DFT may not use (9 atoms): 6 s on 4 vCPUs (AMD EPYC).", "r²SCAN+U+rVV10 single point (9 atoms, 48 k-points, spin-polarised): 40 s on 4 vCPUs (Intel Xeon).", "r²SCAN+U+rVV10 search for the lowest filling of the orbitals, 3 runs (spin-polarised, light settings): from 83 s (18 atoms, 9 k-points) to 2.2 min (9 atoms, 12 k-points) on 4 vCPUs (Intel Xeon), summing to 5.7 min.", "r²SCAN+U+rVV10 single point, 19 runs: from 7 s (9 atoms, 3×3×3 k-mesh, light settings) to 43 s (18 atoms, 12 k-points, spin-polarised, light settings) on 4 vCPUs (Intel Xeon), summing to 8.3 min.", "r²SCAN+U+rVV10 single point, 3 runs (18 atoms, spin-polarised): from 6 s (12 k-points, light settings) to 60 s (72 k-points) on 16 vCPUs, summing to 79 s.", "r²SCAN+U+rVV10 relaxation, 4 runs (9 atoms, spin-polarised): from 12 s (144 k-points, 2 steps) to 43 s (48 k-points, 8 steps) on 16 vCPUs, summing to 2.2 min.", "r²SCAN+U+rVV10 single point with band energies, 3 runs (18 atoms, spin-polarised): from 14 s (12 k-points, bands at 8 k-points) to 38 s (72 k-points, bands at 47 k-points) on 16 vCPUs, summing to 68 s.", "r²SCAN+U+rVV10+SOC single point with band energies (18 atoms, 12 k-points, bands at 8 k-points): 58 s on 16 vCPUs (Intel Xeon).", "Together these used 2.5 vCPU-hours."]}}